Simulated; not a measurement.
{"formula": "ScRhPd2", "space_group": "P4/mmm", "property": "relaxed structure and formation energy", "method": {"name": "r²SCAN", "program": "dft", "known_error": "On alloys and other crystals with few anions or none in our tests, it missed measured formation enthalpies by 0.05 eV per atom and volumes by 1.5% on average. Its competing phases and elements may have used any of our builds. Put on one zero, their energies agreed within 0.13 meV per atom in nine of ten, but about one magnetic run in fifty ended in another state."}, "notes": ["A learned potential took the relaxation's first steps, and DFT finished it. No distortion of lower symmetry was looked for, except any that an order of spins or orbitals brings, so the crystal may be unstable against one.", "The hull is built from a list of measured and predicted phases of these elements, in the same method. Most of those were relaxed by a learned potential and then loosely by DFT, which in a few left the potential's cell as it was.", "In our tests the cohesive energies of 22 transition metals missed by 0.4 eV per atom on average, and a compound carries its elements' errors in proportion.", "The states at the Fermi level are averaged over about 0.1 eV.", "The formation energy is relative to hcp Sc (ferromagnetic in r²SCAN, unlike the real metal; the moments lower that metal by about 40 meV per Sc atom), fcc Rh and fcc Pd (ferromagnetic in r²SCAN, unlike the real metal; the moments lower that metal by about 10 meV per Pd atom).", "Our list of phases has no other structure of this formula, so none was compared."], "values": {"formation_energy_eV_per_atom": -0.727, "energy_above_hull_meV_per_atom": 66, "cohesive_energy_eV_per_atom": 5.14, "band_gap_eV": 0.0, "states_at_fermi_level_per_eV_per_atom": 1.03, "unenhanced_sommerfeld_coefficient_mJ_per_K2_per_mol_of_atoms": 2.42, "density_g_per_cm3": 9.74, "volume_Å3_per_atom": 15.38, "magnetic_order": "none", "dimensions_of_bonding": 3, "is_polar": false, "nearest_neighbours_Å": {"Pd–Pd": 2.78, "Sc–Rh": 2.78}, "neighbours": {"Sc": "4 Rh at 2.78 Å and 8 Pd at 2.80 Å [cuboctahedron]", "Rh": "4 Sc at 2.78 Å and 8 Pd at 2.80 Å [cuboctahedron]", "Pd": "4 Pd at 2.78 Å, 4 Sc at 2.80 Å and 4 Rh at 2.80 Å [cuboctahedron]"}, "shortest_distances_of_other_pairs_Å": {"Sc–Sc": 3.93, "Rh–Rh": 3.93}, "lowest_mixture_of_other_formulas": [{"formula": "ScPd3", "space_group": "Pm-3m", "share_of_atoms": 0.667, "formation_energy_eV_per_atom": -0.867, "structure_is_from": "the Materials Project"}, {"formula": "ScRh3", "space_group": "Pm-3m", "share_of_atoms": 0.333, "formation_energy_eV_per_atom": -0.646, "structure_is_from": "the Materials Project"}], "energy_above_that_mixture_meV_per_atom": 66}, "structure": {"cell": {"a": 3.934, "c": 3.973}, "sites": [["Sc", "1a", 0, 0, 0], ["Rh", "1c", 0.5, 0.5, 0], ["Pd", "2e", 0, 0.5, 0.5]], "relaxed_in": "r²SCAN", "before_relaxation": {"source": "a calculated one from the Alexandria database", "space_group": "P4/mmm", "cell": {"a": 3.976, "c": 3.995}, "sites": [["Sc", "1a", 0, 0, 0], ["Rh", "1c", 0.5, 0.5, 0], ["Pd", "2e", 0, 0.5, 0.5]]}}, "notes_on_the_results": {"notes": ["No lower state came from starting with parallel or opposed spins."]}, "run_times": {"relaxation_and_ground_state": ["The learned potential PET-MAD, first guess at the structure, which DFT may not use (4 atoms): 13 s on 4 vCPUs (Intel Xeon).", "r²SCAN single point, 17 runs: from 6 s (4 atoms, 128 k-points, spin-polarised) to 20 s (8 atoms, 250 k-points, spin-polarised, light settings) on 4 vCPUs (AMD EPYC), summing to 2.8 min.", "r²SCAN relaxation (4 atoms, 588 k-points, 5 steps): 8 s on 4 vCPUs (AMD EPYC).", "r²SCAN relaxation (4 atoms, 3,528 k-points, 5 steps): 10 s on 16 vCPUs (AMD EPYC).", "r²SCAN single point with band energies (4 atoms, 686 k-points, bands at 307 k-points): 11 s on 4 vCPUs (AMD EPYC).", "Together these used 16 vCPU-minutes."]}}